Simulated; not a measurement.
{"formula": "EuCu2Ge2", "space_group": "I4/mmm", "property": "shifts of the vibrations at Γ with pressure", "method": {"name": "harmonic modes at Γ, from force constants by displacements in r²SCAN, in cells with 2% less and more volume, with the shape and atoms relaxed, in the same magnetic order", "program": "The DFT code, with our own scripts for the modes and their slopes", "known_error": "In our only test on a metal, Sb, the slope was nearly twice the measured one, while in 14 insulators without moments, half of 62 measured slopes, all under 10 cm⁻¹ per GPa, were met within 0.4."}, "notes": ["A Grüneisen parameter is −d ln ν/d ln V, and a slope is that times the frequency over the bulk modulus, both at zero pressure and 0 K.", "In our tests, two codes' Grüneisen parameters differed by up to 0.15 for lines above 170 cm⁻¹, and mostly by up to 0.4 for those from 90 to 150, and none under 90 was compared. For a line near 90 cm⁻¹ that pressure softens fast, they were −5.9 and −4.4.", "In our tests on 20 non-magnetic metals in r²SCAN, 1.5 times the k-points along each axis changed the highest line's Grüneisen parameter by 3% or less in 18, and by 10 and 14% in the other two.", "The magnetic order lowers the symmetry, and so splits some lines. Their means are given.", "The k-points can move a metal's low modes far: in our tests a denser mesh raised one by half in one metal, and made a large imaginary one real in another.", "The remaining notes are on the crystal's structure and ground state.", "r²SCAN puts Eu's filled 4f levels too high, which narrows the gap of a compound of divalent Eu or closes it, and its volume can be 5% too small. It also binds trivalent Eu too weakly, by about 0.6 eV for each Eu atom beyond its usual error, in our test against measurement.", "r²SCAN can choose the wrong magnetic order in a metal."], "caution": "Some of these results are doubtful; see the notes after them.", "values": {"highest_mode_slope_cm-1_per_GPa": 5.5, "highest_mode_gruneisen_parameter": 2.21, "least_gruneisen_parameter_of_modes_from_50_cm-1": 1.71, "modes": [{"frequency_cm-1": 57, "symmetry": "Eg", "allowed_in": "Raman", "gruneisen_parameter": 2.3, "slope_cm-1_per_GPa": 1.5, "kinetic_energy_and_motion": "Cu 61%, Ge 39%"}, {"frequency_cm-1": 109, "symmetry": "A2u", "allowed_in": "infrared", "gruneisen_parameter": 1.9, "slope_cm-1_per_GPa": 2.3, "kinetic_energy_and_motion": "Eu 63%, Ge 27%"}, {"frequency_cm-1": 117, "symmetry": "Eu", "allowed_in": "infrared", "gruneisen_parameter": 1.9, "slope_cm-1_per_GPa": 2.5, "kinetic_energy_and_motion": "Eu 63%, Cu 27%"}, {"frequency_cm-1": 141, "symmetry": "B1g", "allowed_in": "Raman", "gruneisen_parameter": 1.9, "slope_cm-1_per_GPa": 3.0, "kinetic_energy_and_motion": "Cu 100%"}, {"frequency_cm-1": 194, "symmetry": "A2u", "allowed_in": "infrared", "gruneisen_parameter": 1.71, "slope_cm-1_per_GPa": 3.7, "kinetic_energy_and_motion": "Cu 60%, Ge 39%; stretches Cu–Ge"}, {"frequency_cm-1": 202, "symmetry": "Eu", "allowed_in": "infrared", "gruneisen_parameter": 1.77, "slope_cm-1_per_GPa": 4.0, "kinetic_energy_and_motion": "Ge 55%, Cu 43%; stretches Cu–Ge"}, {"frequency_cm-1": 214, "symmetry": "Eg", "allowed_in": "Raman", "gruneisen_parameter": 1.81, "slope_cm-1_per_GPa": 4.3, "kinetic_energy_and_motion": "Ge 61%, Cu 39%; stretches Cu–Ge"}, {"frequency_cm-1": 221, "symmetry": "A1g", "allowed_in": "Raman", "gruneisen_parameter": 2.21, "slope_cm-1_per_GPa": 5.5, "kinetic_energy_and_motion": "Ge 100%; stretches Ge–Ge"}], "bulk_modulus_GPa": 89, "percent_change_of_axes_for_1_percent_of_volume": {"a": 0.35, "c": 0.3}}, "structure": {"cell": {"a": 4.171, "c": 10.149}, "sites": [["Eu", "2a", 0, 0, 0], ["Cu", "4d", 0, 0.5, 0.25], ["Ge", "4e", 0, 0, 0.3758]], "relaxed_in": "r²SCAN", "starting_structure": "a calculated one from the Materials Project"}, "ground_state": {"method": "r²SCAN", "program": "dft", "energy_above_hull_meV_per_atom": 0, "magnetic_order": "antiferromagnetic"}, "notes_on_the_results": {"notes": ["If it's really a metal, free electrons largely hide the infrared lines.", "A separate calculation of its harmonic spectrum, by frozen waves, found no imaginary mode at its own wavevectors."]}, "run_times": {"this_property": ["r²SCAN relaxation in a fixed cell, 7 runs (10 atoms, 480 k-points, spin-polarised): from 30 s (2 steps) to 64 s (4 steps) on 16 vCPUs (AMD EPYC), summing to 5.2 min.", "r²SCAN finite-difference Γ-point phonons with their ground state, 3 runs (10 atoms, 480 k-points, spin-polarised): 32 to 39 min each on 16 vCPUs (Intel Xeon), summing to 1.8 h.", "Together these used 31 vCPU-hours."]}}